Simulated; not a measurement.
{"formula": "Mo2C", "space_group": "Pbcn", "property": "formation and cohesive energy", "units": {"formation energy": "eV per atom", "cohesive energy": "eV per atom"}, "notes": ["These energies are for 0 K, without zero-point motion, and without spin–orbit coupling unless their method names it.", "The starting structure is a calculated one from the Materials Project, with 12 atoms in the primitive cell.", "A method without structure_from relaxed the crystal itself. Its time sums all of its runs on this crystal, with any search of magnetic orders. A method with structure_from starts from that ground state, whose runs its time leaves out, and so does one with relaxed_again_from, which then relaxes the crystal by its own method. Runs on elements and free atoms, which many crystals share, are mostly left out too. Machines differ, so like runs' times can differ severalfold. K-points are counted before symmetry."], "calculated": {"learned potentials": [{"method": "MACE-MPA-0 (a learned potential that was trained on PBE), at its own relaxed structure and not DFT's", "program": "UPET 0.3.1; MACE 0.3.16; ASE 3.30", "values": {"formation energy": -0.116}, "vCPU_hours": 0.22, "longest_run": "The learned potentials MACE-MPA-0, PET-MAD, PET-OMat and PET-OMATPES, relaxation in each (12 atoms): 30 s on 4 vCPUs (Intel Xeon)", "time_is_shared_with": ["PET-MAD", "PET-OMATPES", "PET-OMat"]}, {"method": "PET-MAD (a learned potential that was trained on r²SCAN), at its own relaxed structure and not DFT's", "program": "UPET 0.3.1; MACE 0.3.16; ASE 3.30", "values": {"formation energy": -0.123}, "vCPU_hours": 0.22, "longest_run": "The learned potentials MACE-MPA-0, PET-MAD, PET-OMat and PET-OMATPES, relaxation in each (12 atoms): 30 s on 4 vCPUs (Intel Xeon)", "time_is_shared_with": ["PET-OMATPES", "PET-OMat", "MACE-MPA-0"]}, {"method": "PET-OMat (a learned potential that was trained on PBE), at its own relaxed structure and not DFT's", "program": "UPET 0.3.1; MACE 0.3.16; ASE 3.30", "values": {"formation energy": -0.149}, "vCPU_hours": 0.22, "longest_run": "The learned potentials MACE-MPA-0, PET-MAD, PET-OMat and PET-OMATPES, relaxation in each (12 atoms): 30 s on 4 vCPUs (Intel Xeon)", "time_is_shared_with": ["PET-MAD", "PET-OMATPES", "MACE-MPA-0"]}, {"method": "PET-OMATPES (a learned potential that was trained on r²SCAN), at its own relaxed structure and not DFT's", "program": "UPET 0.3.1; MACE 0.3.16; ASE 3.30", "values": {"formation energy": -0.137}, "vCPU_hours": 0.22, "longest_run": "The learned potentials MACE-MPA-0, PET-MAD, PET-OMat and PET-OMATPES, relaxation in each (12 atoms): 30 s on 4 vCPUs (Intel Xeon)", "time_is_shared_with": ["PET-MAD", "PET-OMat", "MACE-MPA-0"]}], "the local density approximation": [{"method": "LDA", "program": "our DFT code", "notes": ["Its PAW files were made for PBE, and in tests two programs' LDA formation energies typically differed by 0.01 eV per atom, and by 0.02 in oxides."], "values": {"formation energy": -0.203}, "vCPU_hours": 0.14, "longest_run": "Our DFT code, LDA single point (12 atoms, 588 k-points): 14 s on 4 vCPUs (AMD EPYC)"}], "GGAs": [{"method": "BLYP", "program": "our DFT code", "values": {"formation energy": -0.073}, "vCPU_hours": 0.13, "longest_run": "Our DFT code, BLYP single point (12 atoms, 560 k-points): 16 s on 4 vCPUs (AMD EPYC)"}, {"method": "PBE", "program": "VASP 6.6.1", "values": {"formation energy": -0.14}}, {"method": "PBE", "program": "our DFT code", "values": {"formation energy": -0.141}, "vCPU_hours": 0.17, "longest_run": "Our DFT code, PBE single point (12 atoms, 588 k-points): 16 s on 4 vCPUs (AMD EPYC)"}, {"method": "PBEsol", "program": "our DFT code", "values": {"formation energy": -0.195}, "vCPU_hours": 0.21, "longest_run": "Our DFT code, PBEsol relaxation (12 atoms, 252 k-points, 6 steps): 21 s on 16 vCPUs (Intel Xeon)"}, {"method": "PBEsol", "program": "VASP 6.6.1", "values": {"formation energy": -0.195}}, {"method": "revPBE", "program": "our DFT code", "values": {"formation energy": -0.122}, "vCPU_hours": 0.17, "longest_run": "Our DFT code, revPBE single point (12 atoms, 588 k-points): 14 s on 4 vCPUs (AMD EPYC)"}, {"method": "RPBE", "program": "our DFT code", "values": {"formation energy": -0.116}, "vCPU_hours": 0.15, "longest_run": "Our DFT code, RPBE single point (12 atoms, 588 k-points): 12 s on 4 vCPUs (AMD EPYC)"}], "GGAs with dispersion forces": [{"method": "BEEF-vdW", "program": "VASP 6.6.1", "values": {"formation energy": -0.113}}, {"method": "optB86b-vdW", "program": "VASP 6.6.1", "values": {"formation energy": -0.175}}, {"method": "optB88-vdW", "program": "VASP 6.6.1", "values": {"formation energy": -0.151}}, {"method": "PBE+D3", "program": "our DFT code", "values": {"formation energy": -0.152}, "vCPU_hours": 0.14, "longest_run": "Our DFT code, PBE+D3 single point (12 atoms, 588 k-points): 13 s on 4 vCPUs (AMD EPYC)"}, {"method": "rev-vdW-DF2", "program": "VASP 6.6.1", "values": {"formation energy": -0.172}}, {"method": "revPBE+D3", "program": "our DFT code", "values": {"formation energy": -0.151}, "vCPU_hours": 0.16, "longest_run": "Our DFT code, revPBE+D3 single point (12 atoms, 588 k-points): 14 s on 4 vCPUs (AMD EPYC)"}, {"method": "rVV10", "program": "VASP 6.6.1", "values": {"formation energy": -0.061}}, {"method": "vdW-DF-cx", "program": "VASP 6.6.1", "values": {"formation energy": -0.195}}, {"method": "vdW-DF2", "program": "VASP 6.6.1", "values": {"formation energy": -0.007}}, {"method": "vdW-DF3-opt2", "program": "VASP 6.6.1", "values": {"formation energy": -0.176}}, {"method": "BEEF-vdW, with its ensemble's spread", "program": "VASP 6.6.1", "relaxed_again_from": "r²SCAN", "uncertainty_of_the_calculation": {"formation energy": 0.13}, "values": {"formation energy": -0.113}}], "meta-GGAs": [{"method": "LAK", "program": "VASP 6.6.1", "values": {"formation energy": -0.073}}, {"method": "MS2", "program": "VASP 6.6.1", "values": {"formation energy": -0.073}}, {"method": "OFR2", "program": "VASP 6.6.1", "notes": ["In our tests this functional took one or more elements, which it isn't run on, to energies that seem too low by over 0.1 eV per atom. A compound could do the same."], "values": {"formation energy": -0.168}}, {"method": "revTPSS", "program": "VASP 6.6.1", "notes": ["In our tests this functional took one or more elements, which it isn't run on, to energies that seem too low by over 0.1 eV per atom. A compound could do the same."], "values": {"formation energy": -0.182}}, {"method": "r²SCAN", "program": "our DFT code", "values": {"formation energy": -0.133, "cohesive energy": 6.42}, "vCPU_hours": 0.15, "longest_run": "Our DFT code, r²SCAN single point with band energies (12 atoms, 300 k-points, bands at 270 k-points): 22 s on 4 vCPUs (Intel Xeon 6975P-C)"}, {"method": "r²SCAN", "program": "VASP 6.6.1", "values": {"formation energy": -0.135, "cohesive energy": 6.42}}, {"method": "r²SCAN", "program": "ABINIT 10.8.3", "values": {"formation energy": -0.12}}, {"method": "r²SCAN+D3", "program": "our DFT code", "values": {"formation energy": -0.137}, "vCPU_hours": 0.2, "longest_run": "Our DFT code, r²SCAN+D3 single point (12 atoms, 588 k-points): 20 s on 4 vCPUs (AMD EPYC)"}, {"method": "r²SCAN+D4", "program": "our DFT code", "values": {"formation energy": -0.153}, "vCPU_hours": 0.18, "longest_run": "Our DFT code, r²SCAN+D4 single point (12 atoms, 588 k-points): 19 s on 4 vCPUs (AMD EPYC)"}, {"method": "r²SCAN+rVV10", "program": "our DFT code", "values": {"formation energy": -0.146, "cohesive energy": 6.72}, "vCPU_hours": 0.3, "longest_run": "Our DFT code, r²SCAN+rVV10 single point (12 atoms, 240 k-points, spin-polarised, light settings): 21 s on 16 vCPUs (Intel Xeon)"}, {"method": "r²SCAN-L", "program": "VASP 6.6.1", "notes": ["In our tests this functional took one or more elements, which it isn't run on, to energies that seem too low by over 0.1 eV per atom. A compound could do the same."], "values": {"formation energy": -0.119}}, {"method": "SCAN", "program": "VASP 6.6.1", "values": {"formation energy": -0.093}}], "hybrid functionals": [{"method": "B3LYP", "program": "our DFT code", "values": {"formation energy": -0.062}, "vCPU_hours": 3.8, "longest_run": "Our DFT code, B3LYP relaxation (12 atoms, 72 k-points, 6 steps): 8.9 min on 16 vCPUs (Intel Xeon)"}, {"method": "HSE06", "program": "our DFT code", "values": {"formation energy": -0.132}, "vCPU_hours": 2.9, "longest_run": "Our DFT code, HSE06 relaxation (12 atoms, 72 k-points, 6 steps): 4.3 min on 16 vCPUs (AMD EPYC)"}, {"method": "HSE06", "program": "VASP 6.6.1", "values": {"formation energy": -0.131}}, {"method": "HSE06+D3", "program": "our DFT code", "values": {"formation energy": -0.133}, "vCPU_hours": 2.5, "longest_run": "Our DFT code, HSE06+D3 relaxation (12 atoms, 72 k-points, 6 steps): 4.1 min on 16 vCPUs (Intel Xeon)"}, {"method": "HSEsol", "program": "our DFT code", "values": {"formation energy": -0.165}, "vCPU_hours": 2.5, "longest_run": "Our DFT code, HSEsol relaxation (12 atoms, 72 k-points, 6 steps): 4.7 min on 16 vCPUs (Intel Xeon)"}, {"method": "PBE0", "program": "our DFT code", "values": {"formation energy": -0.125}, "vCPU_hours": 3.3, "longest_run": "Our DFT code, PBE0 relaxation (12 atoms, 72 k-points, 7 steps): 6.0 min on 16 vCPUs (AMD EPYC)"}, {"method": "r²SCAN0", "program": "our DFT code", "values": {"formation energy": -0.1}, "vCPU_hours": 3.8, "longest_run": "Our DFT code, r²SCAN0 relaxation (12 atoms, 72 k-points, 7 steps): 4.4 min on 16 vCPUs (Intel Xeon)"}, {"method": "r²SCANh", "program": "our DFT code", "values": {"formation energy": -0.121}, "vCPU_hours": 3.2, "longest_run": "Our DFT code, r²SCANh relaxation (12 atoms, 72 k-points, 10 steps): 5.8 min on 16 vCPUs (AMD EPYC)"}], "the RPA": [{"method": "RPA", "program": "VASP 6.6.1", "structure_from": "r²SCAN", "uncertainty_of_the_calculation": {"formation energy": 0.03, "cohesive energy": 0.08}, "notes": ["The RPA's orbitals, r²SCAN's and not PBEsol's, were chosen here partly because they matched measured energies and volumes slightly better, in tests that may have included this crystal."], "values": {"formation energy": -0.15, "cohesive energy": 6.74}}]}, "without_a_value": [{"methods": ["AM05 in VASP"], "why": "It ran, and gave no value of this that we count. Its report says: Elemental C couldn't be calculated in AM05, so there is no formation energy."}, {"methods": ["PBE+U in our DFT code"], "why": "Our set-up doesn't run it: PBE+U's Hubbard U and elements' energies were fitted to oxides, and don't hold in an alloy."}, {"methods": ["AFQMC on cohesion, on r²SCAN in our DFT code"], "why": "Our set-up doesn't run it: As it's set up here, AFQMC walks closed shells at one k-point, so it takes only an insulator without moments, and this crystal isn't one."}, {"methods": ["diffusion Monte Carlo on cohesion, on r²SCAN in our DFT code"], "why": "Our set-up doesn't run it: As it's set up here, diffusion Monte Carlo takes only an insulator without moments, and this crystal isn't one."}]}